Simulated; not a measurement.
{"formula": "Ti7Rh4Ir2B8", "space_group": "Pm", "property": "Mössbauer parameters", "of": {"nucleus": "193Ir"}, "method": {"name": "r²SCAN", "program": "dft", "known_error": "These runs use's own PAW data, which differ from the ground state's."}, "notes": ["Spin–orbit coupling is left out, which can move the gradients at and beside Ir. In our tests it moved some heavy elements' by next to nothing, and Bi's in Bi₂Se₃ by over half."], "values": {"sites": {"Ir1": {"isomer_shift_mm_per_s": 0.73, "quadrupole_splitting_mm_per_s": 3.56, "Vzz_1e21_V_per_m2": 22.7, "asymmetry": 0.33, "Vzz_axis": "along b"}, "Ir2": {"isomer_shift_mm_per_s": 0.75, "quadrupole_splitting_mm_per_s": 3.48, "Vzz_1e21_V_per_m2": 22.0, "asymmetry": 0.4, "Vzz_axis": "along b"}}, "mean_isomer_shift_mm_per_s": 0.74}, "structure": {"cell": {"a": 9.198, "b": 3.189, "c": 9.202, "beta": 119.96}, "sites": [["Ti", "1a", 0, 0, 0], ["Ti", "1a", 0.0854, 0, 0.3633], ["Ti", "1a", 0.275, 0, 0.9143], ["Ti", "1a", 0.3611, 0, 0.2765], ["Ti", "1a", 0.4468, 0, 0.6392], ["Ti", "1a", 0.6388, 0, 0.1929], ["Ti", "1a", 0.7238, 0, 0.5538], ["Rh", "1b", 0.0081, 0.5, 0.7673], ["Rh", "1b", 0.2053, 0.5, 0.6301], ["Rh", "1b", 0.714, 0.5, 0.7845], ["Rh", "1b", 0.8711, 0.5, 0.4339], ["Ir", "1b", 0.5167, 0.5, 0.9242], ["Ir", "1b", 0.8545, 0.5, 0.1216], ["B", "1a", 0.0282, 0, 0.6105], ["B", "1a", 0.6947, 0, 0.9442], ["B", "1b", 0.1429, 0.5, 0.2122], ["B", "1b", 0.2081, 0.5, 0.0589], ["B", "1b", 0.2969, 0.5, 0.4303], ["B", "1b", 0.4262, 0.5, 0.1231], ["B", "1b", 0.5143, 0.5, 0.4942], ["B", "1b", 0.5793, 0.5, 0.3418]], "relaxed_in": "r²SCAN", "starting_structure": "a calculated one from the Materials Project"}, "ground_state": {"method": "r²SCAN", "program": "dft", "energy_above_hull_meV_per_atom": 55, "magnetic_order": "none"}, "notes_on_the_results": {"notes": ["The parameters are for atoms at rest. Velocities are for the γ ray of 73 keV. The splitting has the sign of eQVzz, for the ground level's tabulated quadrupole moment Q of +751 mb (Stone, IAEA, INDC(NDS)-0833, 2021). A site's number counts its element's sites in the structure's order.", "By Löwdin's projections in the DFT code, Ir1's d orbitals hold 7.86 electrons, and dxy + dx²−y² − (dxz + dyz)/2 − dz² is −0.05, with z along the axis of Vzz; Ir2's d orbitals hold 7.86 electrons, and dxy + dx²−y² − (dxz + dyz)/2 − dz² is −0.05, with z along the axis of Vzz. These counts move charge from anions to cations, so they compare only between sites with like neighbours, and to about 0.03 electron. A positive imbalance makes Vzz more positive, but uneven p orbitals, which aren't counted, often outweigh it.", "The isomer shift is against Ir metal, from the density at the nucleus by a straight line that is fitted to the measured shifts of 7 sites. So few sites make the known error itself unsure, and five of them are complex ions, which we calculated in salts of our own choice."]}, "run_times": {"this_property": ["r²SCAN single point with electric field gradients (21 atoms, 816 k-points): 3.0 min on 16 vCPUs (Intel Xeon).", "r²SCAN single point with electric field gradients on a coarser k-mesh as a check (21 atoms, 384 k-points): 2.6 min on 4 vCPUs (Intel Xeon).", "r²SCAN single point (21 atoms, 384 k-points): 64 s on 16 vCPUs (Intel Xeon).", "Together these used 76 vCPU-minutes."]}}